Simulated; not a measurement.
{"formula": "Pd8Sn", "space_group": "I4/mmm", "property": "Mössbauer parameters", "of": {"nucleus": "119Sn"}, "method": {"name": "r²SCAN", "program": "dft", "known_error": "In our tests its isomer shifts missed 27 measured ones by 0.12 mm/s on average, and its splittings were typically a quarter off, and too large for tin(II)."}, "notes": ["The parameters are for atoms at rest. Velocities are for the γ ray of 23.87 keV. The splitting has the sign of eQVzz, for the excited level's tabulated quadrupole moment Q of −132 mb (Stone, IAEA, INDC(NDS)-0833, 2021).", "The isomer shift is against CaSnO₃ or SnO₂, from the density at the nucleus by a straight line that is fitted to the measured shifts of 27 sites. How well it ranks similar crystals hasn't been tested.", "Spin–orbit coupling is left out, which can move the gradients at and beside Sn. In our tests it moved some heavy elements' by next to nothing, and Bi's in Bi₂Se₃ by over half."], "values": {"sites": {"Sn": {"isomer_shift_mm_per_s": 1.38, "quadrupole_splitting_mm_per_s": -0.11, "Vzz_1e21_V_per_m2": 1.29, "asymmetry": 0, "Vzz_axis": "along c"}}}, "structure": {"cell": {"a": 8.348, "c": 3.967}, "sites": [["Pd", "8h", 0.333, 0.333, 0], ["Pd", "8i", 0.3341, 0, 0], ["Sn", "2a", 0, 0, 0]], "relaxed_in": "r²SCAN", "starting_structure": "a calculated one from the Alexandria database"}, "ground_state": {"method": "r²SCAN", "program": "dft", "energy_above_hull_meV_per_atom": 1, "magnetic_order": "none"}, "notes_on_the_results": {"notes": ["By Löwdin's projections, Sn's valence shell holds 1.29 s and 2.54 p electrons, of which the p orbital along the axis of Vzz holds 0.83 electrons, and the two across it 0.86 each on average. These counts move charge from anions to cations, so they compare only between sites with like neighbours, and to about 0.03 electron. In our tests an imbalance of under 0.2 electron followed the gradient poorly. In a few test crystals an s electron was worth about +3.6 mm/s of shift, and a p electron −0.4."]}, "run_times": {"this_property": ["r²SCAN single point with electric field gradients (9 atoms, 3,000 k-points): 18 s on 16 vCPUs (AMD EPYC).", "r²SCAN single point with electric field gradients (9 atoms, 1,440 k-points): 27 s on 4 vCPUs (AMD EPYC).", "r²SCAN single point (9 atoms, 648 k-points): 30 s on 4 vCPUs (AMD EPYC).", "Together these used 8.6 vCPU-minutes."]}}